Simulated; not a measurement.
{"material": "amorphous SiO₂/largely crystalline HfO₂ with an oxide layer of 50% La and 50% Pa", "family": "dipole layers between amorphous silica and largely crystalline hafnia", "design": {"dopant": "La", "codopant": "Pa", "share": 50}, "added_cations_1e14_per_cm2": {"La": 3.63, "Pa": 3.63}, "method": "Learned potentials made this structure. NEP89 quenched the two films, and PET-MAD relaxed them, and then, with every mass set to 25 u, melted the middle of the stack at 5000 K, held it at 3200 K for 4.5 ps, cooled it to 1400 K in 9 ps and then to 100 K, and relaxed it. r²SCAN at 500 eV (PAW, Γ point, dipole correction) then relaxed it for up to 12 steps, towards 0.12 eV/Å. Atoms tagged 0 stayed where the potentials put them, and those tagged 2 moved as one body. The undoped stacks' and crystalline oxides' values were calculated beforehand in the DFT code, with the same PAW files. A threshold shift is the vacuum step of a blank, which is the same stack with a layer of HfO₂, less this stack's.", "check_against_measurements": "This method missed its check: for six elements, differences between mean shifts were 0.32 V off, where 0.25 was allowed and predicting no change gives 0.44. That supports a large change's direction, and not its size. The other quantities are unchecked. No measured shift was compared for Pa.", "limits": "There is no silicon channel, gate metal or fixed charge, and the layer was put at the interface by hand. The potentials have no explicit long-range electrostatics. PET-MAD's energies favour large dipoles more than r²SCAN's do, so it probably exaggerates differences between layers. The slab's free faces can set its gap. The melt's height is fixed by an assumed volume for each oxide, which the added thickness mostly repeats.", "note": "This is one small glass. Its step scatters from glass to glass by 0.6 to 1.2 V, depending on the layer, so only the mean of many is a prediction. A state's shares are as the DFT code divides it among the atoms, and another division would give other shares.", "zero_of_the_shifts": "The blank only adds HfO₂ to HfO₂, which should shift nothing, yet its vacuum step lies 0.26 ± 0.05 V from that of the stack with no layer, for an unknown cause. So the zero of these shifts is unsure by about that much, and those from the blank were mostly more negative than the measured ones.", "threshold_shift_of_all_cells_V": {"mean": -0.387, "standard_error": 0.07, "cells": 128, "mean_from_the_stack_with_no_layer": -0.122}, "r2SCAN": {"vacuum_step_hafnia_less_silica_eV": -0.681, "slab_gap_eV": 2.906, "highest_filled_state_shares": {"O": 0.95, "Si": 0.0, "Hf": 0.04, "La": 0.0, "Pa": 0.0}, "lowest_empty_state_shares": {"O": 0.1, "Si": 0.0, "Hf": 0.0, "La": 0.0, "Pa": 0.9}, "threshold_shift_V": -0.946, "largest_force_left_eV_per_angstrom": 0.109, "dopants": {"La": {"effective_coordination_number": 5.27, "oxygen_bond_angstrom": 2.423, "share_of_its_oxygens_on_Si": 0.48, "share_of_its_oxygens_on_Hf": 0.48}, "Pa": {"effective_coordination_number": 5.75, "oxygen_bond_angstrom": 2.203, "share_of_its_oxygens_on_Si": 0.29, "share_of_its_oxygens_on_Hf": 0.67}}, "Si_O_Si_bridges": 41, "oxygens_on_one_Si": 14, "O_O_bonds": 0}, "structure_from_the_learned_potentials": {"cell_angstrom": [10.5, 10.5, 30.0], "elements": "O O O Si O Si Si Si O O O O O O Si O Si Si O O O O O O Si O Si O O Si Si Si O Si O O O Si Si O O O O O O O O Si O O O Si O Si O O O O O O Si O Si O Si O Si O Si O Si O O O O O O O Hf O O O O O O Hf Hf Hf O Hf O Hf O O Hf O O O O O O O O O O Hf O O Hf O O O O Hf O Hf Hf O O O O Hf O Hf O O Hf O O O Hf Hf O O Hf Hf Hf Hf O Hf Hf O O Hf O O O La O La Pa O O O O O Pa La Pa Pa O O O O La O O O", "tags": "101000111111111001111000110001010101111100111011101011100000001001110000112112112122122211111222121211211222112211112222212112211111212222212221111111111111111111111111", "positions_angstrom": [[2.466, 5.405, 10.72], [4.009, 0.845, 5.854], [0.535, 2.954, 15.3], [4.506, 9.771, 5.968], [3.148, 3.468, 6.321], [2.521, 4.906, 6.917], [3.73, 4.918, 9.864], [8.395, 3.046, 9.147], [4.459, 10.174, 12.17], [0.593, 3.937, 11.751], [6.613, 1.634, 13.492], [2.129, 9.116, 15.999], [0.782, 6.46, 12.446], [2.334, 6.106, 16.084], [6.309, 2.669, 14.703], [4.399, 2.02, 8.214], [7.486, 9.611, 6.16], [5.297, 2.509, 9.488], [8.36, 8.234, 14.932], [3.865, 8.36, 13.91], [9.843, 2.062, 13.049], [7.993, 0.663, 6.019], [10.472, 0.589, 6.403], [8.596, 8.468, 5.746], [5.798, 0.044, 11.315], [7.004, 7.427, 11.339], [9.773, 7.464, 6.301], [3.448, 8.718, 5.257], [9.188, 4.302, 8.431], [3.602, 8.704, 12.403], [3.411, 1.947, 6.916], [9.034, 7.392, 16.145], [0.634, 7.739, 5.412], [0.49, 1.748, 14.214], [2.069, 1.305, 7.574], [1.952, 8.833, 12.155], [10.025, 1.196, 17.806], [8.137, 8.691, 11.343], [1.67, 5.094, 12.12], [6.745, 3.164, 9.036], [2.666, 6.396, 6.209], [0.243, 10.16, 8.799], [8.685, 8.914, 9.852], [4.146, 3.402, 10.189], [1.915, 1.231, 13.765], [9.349, 5.873, 6.229], [5.806, 9.663, 9.958], [0.624, 7.93, 11.827], [0.561, 7.912, 10.219], [8.902, 1.745, 8.297], [5.754, 1.515, 10.699], [9.834, 4.478, 6.942], [5.14, 5.57, 10.438], [9.604, 3.37, 12.059], [8.89, 2.873, 10.669], [1.863, 9.152, 7.097], [10.144, 7.732, 7.878], [6.03, 9.548, 5.387], [9.42, 3.087, 6.137], [0.948, 4.583, 7.091], [9.185, 1.55, 6.697], [3.348, 5.159, 8.275], [5.55, 7.113, 10.501], [7.209, 9.273, 7.723], [2.166, 7.961, 5.983], [4.813, 2.32, 15.352], [10.152, 8.699, 9.158], [8.684, 4.496, 12.724], [1.078, 0.036, 7.459], [4.611, 9.432, 7.566], [5.838, 8.989, 8.521], [5.655, 7.423, 8.909], [7.491, 2.229, 15.748], [4.31, 8.321, 18.194], [1.631, 4.326, 24.69], [0.662, 0.989, 21.149], [5.828, 6.92, 15.917], [4.07, 0.817, 24.74], [8.265, 0.411, 18.664], [8.519, 6.888, 20.321], [1.666, 2.58, 22.734], [5.648, 0.74, 21.103], [1.63, 0.826, 24.687], [6.883, 7.821, 24.691], [9.556, 9.649, 19.575], [5.508, 4.32, 23.217], [0.259, 4.323, 23.215], [8.176, 6.069, 24.315], [0.259, 4.525, 21.071], [4.371, 4.609, 19.14], [2.918, 4.339, 20.732], [1.752, 6.072, 20.566], [2.017, 1.098, 16.793], [4.073, 4.319, 24.741], [5.507, 0.818, 23.218], [9.32, 0.822, 24.743], [0.673, 6.433, 18.851], [1.668, 9.571, 22.733], [3.103, 6.094, 18.96], [9.323, 4.321, 24.74], [4.821, 0.107, 17.057], [0.424, 7.8, 21.044], [9.639, 2.574, 22.925], [5.931, 5.934, 18.91], [8.088, 10.12, 16.767], [8.174, 9.569, 24.316], [9.644, 9.574, 22.927], [4.391, 2.569, 22.927], [4.716, 2.028, 17.514], [6.617, 1.789, 18.513], [6.918, 6.072, 22.732], [9.642, 6.072, 22.921], [5.666, 7.682, 21.086], [1.068, 2.848, 17.23], [3.002, 3.52, 17.339], [2.472, 2.303, 20.748], [8.173, 2.571, 24.318], [4.392, 9.568, 22.925], [6.919, 9.566, 22.734], [6.882, 4.323, 24.688], [1.632, 7.82, 24.684], [9.786, 3.225, 19.901], [1.668, 6.068, 22.728], [0.583, 10.233, 16.834], [3.027, 0.312, 20.337], [4.393, 6.069, 22.925], [0.256, 0.825, 23.217], [1.37, 9.26, 18.558], [4.314, 2.502, 19.52], [5.605, 4.273, 21.014], [1.271, 9.649, 20.573], [6.526, 2.441, 20.47], [9.324, 7.819, 24.737], [2.914, 8.157, 20.626], [0.259, 7.82, 23.212], [5.511, 7.818, 23.218], [2.923, 6.068, 24.313], [2.922, 2.571, 24.316], [4.072, 7.818, 24.741], [9.676, 7.734, 19.096], [2.924, 9.568, 24.315], [6.916, 2.57, 22.735], [6.879, 0.82, 24.688], [6.892, 5.969, 20.624], [8.167, 7.292, 17.58], [8.458, 1.695, 20.288], [6.148, 9.824, 14.914], [3.617, 0.094, 14.831], [7.912, 4.184, 19.909], [7.667, 4.609, 17.356], [4.672, 9.312, 20.176], [10.337, 8.117, 16.806], [5.46, 3.944, 17.442], [8.964, 5.855, 15.634], [6.668, 9.488, 18.924], [4.296, 7.788, 11.259], [7.931, 0.2, 14.682], [3.859, 4.708, 15.198], [2.297, 7.524, 17.42], [6.108, 8.594, 16.956], [7.268, 9.966, 11.972], [6.27, 4.283, 14.511], [2.675, 4.747, 13.297], [9.829, 3.848, 18.014], [7.591, 6.064, 13.724], [10.196, 0.432, 14.987], [9.505, 8.396, 12.244], [1.248, 2.68, 19.305]]}, "structure_after_r2SCAN": {"cell_angstrom": [10.5, 10.5, 30.0], "elements": "O O O Si O Si Si Si O O O O O O Si O Si Si O O O O O O Si O Si O O Si Si Si O Si O O O Si Si O O O O O O O O Si O O O Si O Si O O O O O O Si O Si O Si O Si O Si O Si O O O O O O O Hf O O O O O O Hf Hf Hf O Hf O Hf O O Hf O O O O O O O O O O Hf O O Hf O O O O Hf O Hf Hf O O O O Hf O Hf O O Hf O O O Hf Hf O O Hf Hf Hf Hf O Hf Hf O O Hf O O O La O La Pa O O O O O Pa La Pa Pa O O O O La O O O", "tags": "101000111111111001111000110001010101111100111011101011100000001001110000112112112122122211111222121211211222112211112222212112211111212222212221111111111111111111111111", "positions_angstrom": [[2.38, 5.337, 10.702], [4.009, 0.845, 5.854], [0.118, 3.063, 15.324], [4.506, 9.771, 5.968], [3.148, 3.468, 6.321], [2.521, 4.906, 6.917], [3.683, 4.911, 9.876], [8.371, 3.055, 9.12], [4.338, 10.21, 12.077], [0.455, 3.987, 11.85], [6.13, 1.535, 13.442], [1.662, 9.231, 16.062], [0.798, 6.521, 12.454], [1.95, 6.248, 16.08], [5.834, 2.615, 14.626], [4.399, 2.02, 8.214], [7.486, 9.611, 6.16], [5.297, 2.531, 9.47], [7.955, 8.302, 14.821], [3.628, 8.437, 13.857], [9.473, 2.199, 13.075], [7.993, 0.663, 6.019], [10.472, 0.589, 6.403], [8.596, 8.468, 5.746], [5.732, 0.077, 11.313], [6.944, 7.452, 11.342], [9.773, 7.464, 6.301], [3.448, 8.718, 5.257], [9.188, 4.302, 8.431], [3.484, 8.768, 12.33], [3.411, 1.947, 6.916], [8.568, 7.482, 16.084], [0.634, 7.739, 5.412], [0.044, 1.833, 14.27], [2.069, 1.305, 7.574], [1.85, 8.94, 12.052], [9.443, 1.198, 17.911], [8.088, 8.71, 11.351], [1.594, 5.109, 12.128], [6.729, 3.185, 8.98], [2.666, 6.396, 6.209], [0.243, 10.16, 8.799], [8.645, 8.943, 9.859], [4.145, 3.406, 10.186], [1.444, 1.251, 13.821], [9.349, 5.873, 6.229], [5.787, 9.663, 9.961], [0.556, 7.962, 11.811], [0.489, 7.874, 10.206], [8.902, 1.745, 8.297], [5.767, 1.528, 10.657], [9.834, 4.478, 6.942], [5.07, 5.597, 10.467], [9.43, 3.478, 12.044], [8.824, 2.906, 10.646], [1.863, 9.152, 7.097], [10.144, 7.732, 7.878], [6.03, 9.548, 5.387], [9.42, 3.087, 6.137], [0.948, 4.583, 7.091], [9.185, 1.55, 6.697], [3.348, 5.159, 8.275], [5.492, 7.138, 10.5], [7.209, 9.273, 7.723], [2.166, 7.961, 5.983], [4.344, 2.364, 15.323], [10.114, 8.708, 9.16], [8.492, 4.665, 12.566], [1.078, 0.036, 7.459], [4.611, 9.432, 7.566], [5.838, 8.989, 8.521], [5.655, 7.423, 8.909], [6.994, 2.123, 15.681], [3.796, 8.374, 18.146], [1.062, 4.339, 24.668], [0.092, 1.024, 21.11], [5.352, 6.854, 15.932], [3.501, 0.83, 24.718], [7.716, 0.396, 18.697], [7.991, 6.725, 20.118], [1.097, 2.592, 22.711], [5.069, 0.76, 21.086], [1.061, 0.839, 24.664], [6.314, 7.833, 24.669], [8.927, 9.622, 19.651], [4.939, 4.333, 23.195], [-0.309, 4.335, 23.193], [7.607, 6.082, 24.293], [-0.292, 4.508, 21.033], [3.798, 4.632, 19.077], [2.384, 4.354, 20.709], [1.188, 6.054, 20.546], [1.519, 1.254, 16.894], [3.504, 4.332, 24.719], [4.938, 0.831, 23.196], [8.752, 0.834, 24.72], [0.166, 6.466, 18.801], [1.099, 9.583, 22.71], [2.582, 6.155, 18.986], [8.755, 4.334, 24.718], [4.293, 0.133, 17.017], [-0.139, 7.801, 21.008], [9.07, 2.586, 22.903], [5.384, 5.962, 18.881], [7.535, 10.084, 16.778], [7.605, 9.581, 24.294], [9.075, 9.587, 22.905], [3.822, 2.581, 22.905], [4.269, 2.04, 17.499], [6.074, 1.762, 18.502], [6.349, 6.084, 22.709], [9.073, 6.084, 22.899], [5.109, 7.698, 21.07], [0.648, 3.046, 17.25], [2.554, 3.733, 17.404], [1.952, 2.32, 20.746], [7.604, 2.584, 24.295], [3.824, 9.58, 22.902], [6.35, 9.578, 22.712], [6.314, 4.336, 24.665], [1.063, 7.832, 24.662], [9.255, 3.163, 19.876], [1.1, 6.08, 22.706], [0.117, 10.373, 16.869], [2.475, 0.333, 20.335], [3.824, 6.081, 22.902], [-0.312, 0.837, 23.195], [0.743, 9.298, 18.57], [3.781, 2.52, 19.485], [5.053, 4.303, 20.997], [0.718, 9.676, 20.579], [5.984, 2.473, 20.458], [8.755, 7.832, 24.715], [2.364, 8.224, 20.567], [-0.309, 7.833, 23.19], [4.942, 7.831, 23.195], [2.355, 6.081, 24.291], [2.354, 2.583, 24.294], [3.504, 7.831, 24.719], [9.156, 7.763, 19.06], [2.355, 9.58, 24.293], [6.347, 2.582, 22.712], [6.311, 0.832, 24.665], [6.31, 5.99, 20.61], [7.642, 7.405, 17.486], [7.883, 1.672, 20.309], [5.702, 9.791, 14.988], [3.155, 0.116, 14.8], [7.352, 4.13, 19.902], [7.174, 4.778, 17.426], [4.142, 9.36, 20.178], [9.858, 8.192, 16.774], [5.026, 3.959, 17.414], [8.524, 5.931, 15.618], [6.066, 9.466, 18.935], [4.229, 7.8, 11.258], [7.479, 0.171, 14.701], [3.612, 4.905, 15.283], [1.765, 7.601, 17.469], [5.592, 8.616, 16.942], [7.185, 9.967, 12.002], [5.913, 4.22, 14.396], [2.621, 4.762, 13.285], [9.337, 3.891, 18.024], [7.23, 6.012, 13.666], [9.708, 0.556, 15.051], [9.455, 8.423, 12.236], [0.753, 2.709, 19.289]]}, "run_times": ["melt and quench of 2 cells with the learned potential PET-MAD, 64 runs (168 atoms): 1,933 to 6,230 s each on 4 vCPUs (AMD EPYC, Intel Xeon).", "r²SCAN relaxation, 128 runs (168 atoms): 371 to 2,107 s each on 16 vCPUs (AMD EPYC, Intel Xeon).", "HSE06 single point, 4 runs (168 atoms): 621 to 896 s each on 16 vCPUs (AMD EPYC, Intel Xeon)."]}